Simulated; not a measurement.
{"formula": "MgCd3Te4", "space_group": "I-42m", "property": "point defect", "of": {"defect": "interstitial H"}, "method": {"name": "DD-RSH-CAM supercell at one k-point, with the atoms held where r²SCAN+rVV10 left them after a search in PBEsol, and corrected for its size", "program": "VASP 6.6.1, with our DFT code for the band gap and the permittivities, and pydefect 0.10.1 for the correction", "known_error": "Hydrogen's levels were 0.13 eV from measured ones on average in eight semiconductors."}, "notes": ["Charges from +1 to −1 were calculated, in a supercell of 48 atoms whose images lie 12.2 Å apart. There, at one mean-value k-point, away from Γ, VASP relaxed ten defect structures with PBEsol, and then, with r²SCAN+rVV10, the best at each charge that the defect held. A relaxation stops, often at its first step in the second functional, once it is predicted to gain under 4 meV more in the first or 8 meV in the second, and that gain is counted. One that runs out of steps may have up to 50 meV left. The size correction (after Kumagai and Oba) uses a static permittivity of 9.5.", "VASP then ran DD-RSH-CAM on four of the defect's structures and on the perfect cell, with the atoms held. Those are the states that were stable in r²SCAN or might become so, and the hybrid hasn't tested any other charge. The valence-band top is the perfect cell's highest level, moved by r²SCAN's step from its k-point to the true top, and the gap of 2.5 eV is DD-RSH-CAM's by our DFT code. These values leave out spin–orbit coupling, which narrows the ground state's gap by 0.26 eV. DD-RSH-CAM's share of exact exchange falls from 100% at short range to 15% at long range, which is the inverse of the crystal's electronic permittivity, and is half way between at 0.4 Å.", "Only its likeliest places were calculated, so a lower one may have been missed. Only the nearest neighbours are listed, so longer bonds may be left out.", "The remaining notes are on the crystal's structure and ground state.", "The gap in r²SCAN+rVV10 is typically 20 to 30% too narrow, by our tests.", "With spin–orbit coupling a gap in r²SCAN+rVV10 is usually too narrow, so it needn't be nearer the real one than the gap without."], "structure": {"cell": {"a": 6.497, "c": 12.993}, "sites": [["Mg", "2a", 0, 0, 0], ["Cd", "2b", 0, 0, 0.5], ["Cd", "4d", 0, 0.5, 0.25], ["Te", "8i", 0.2472, 0.2472, 0.1237]], "relaxed_in": "r²SCAN+rVV10", "starting_structure": "a calculated one from the Alexandria database"}, "values": {"host_band_gap_eV": 2.48, "stable_charges": [1, -1], "transition_levels": [{"charges": "+1/-1", "above_valence_band_eV": 1.49, "below_conduction_band_eV": 0.99}]}, "ground_state": {"method": "r²SCAN+rVV10", "program": "our DFT code", "energy_above_hull_meV_per_atom": 2, "magnetic_order": "none"}, "notes_on_the_results": {"notes": ["As the Fermi level rises through the gap, the defect's charge goes from +1 to −1. (+1/−1) lies 1.49 eV above the valence-band top and 0.99 eV below the conduction-band bottom. It takes more than one electron at once (negative U), and there the charge 0 lies 0.53 eV higher.", "Counting from the valence-band top, the study from r²SCAN+rVV10's energies, in HSE06's gap of 2.0 eV, has (+1/−1) at 1.14 eV. That puts (+1/−1) 0.87 eV below HSE06's conduction-band bottom.", "At a charge of +1, it has 1 Te at 1.69 Å. At a charge of −1, it has 1 Cd at 1.90 Å and 1 Mg at 1.96 Å, and one Cd atom has moved 0.9 Å towards it."]}, "run_times": {"this_property": ["Our DFT code, r²SCAN DFPT permittivity and Born charges with their ground state (8 atoms, 75 k-points, 7×7×7 k-mesh for the density and further k-points of its own for the field's response): 45 s on 16 vCPUs (AMD EPYC).", "Our DFT code, RPA@r²SCAN dielectric matrix at one q-point with its ground state (8 atoms, 4 k-points, 1,144 empty bands, 150 eV screening cutoff): 30 s on 16 vCPUs (AMD EPYC).", "Our DFT code, DD-RSH-CAM single point (8 atoms, 32 k-points): 42 s on 16 vCPUs (AMD EPYC).", "Our DFT code, DD-RSH-CAM's screened stand-in single point with band energies (8 atoms, 32 k-points, bands at 1 k-point): 49 s on 16 vCPUs (AMD EPYC).", "Our DFT code, r²SCAN single point, 2 runs (8 atoms): 9 s (32 k-points) and 12 s (147 k-points) on 4 vCPUs (AMD EPYC).", "Our DFT code, r²SCAN single point with band energies, 3 runs (8 atoms): from 8 s (32 k-points, bands at 10 k-points) to 14 s (32 k-points, bands at 39 k-points) on 4 vCPUs (AMD EPYC), summing to 33 s.", "Our DFT code, HSE06 single point with band energies (8 atoms, 32 k-points, bands at 1 k-point): 45 s on 16 vCPUs (AMD EPYC).", "Our DFT code, r²SCAN DFPT Γ-point phonons, permittivity and Born charges with their ground state (8 atoms, 75 k-points, 7×7×7 k-mesh for the density and further k-points of its own for the field's response): 57 s on 16 vCPUs (AMD EPYC).", "pydefect, finite-size charge corrections, 20 runs: 2 to 4 s each on 4 vCPUs, summing to 49 s.", "Its runs, timed or not, include those on the perfect crystal, and the semilocal search for the defect's structures."]}}